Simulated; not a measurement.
{"formula": "ZrVAs", "space_group": "I4/mmm", "property": "orbital make-up of the electronic states", "method": {"name": "r²SCAN, with Löwdin's projections of the states", "program": "our DFT code", "known_error": "In our tests on 61 crystals, our DFT code and VASP agreed within 0.05 eV on a centre and 1 point on a share nine times in ten, but another choice of orbitals often changes a share by 10 to 60% of itself, and typically moves a centre by 0.1 eV, or by 0.3 for an early metal's d and 0.7 for a metal's p."}, "notes": ["Our DFT code projects the states on free atoms' orbitals, made orthogonal by Löwdin's method, and our own script averages over energy, so counts and shares are approximate.", "A shell's centre is the mean energy of the middle 80% of its filled states, over all its element's atoms, and its marks are the means around their 10% and 90% points. Its count includes its share of the bonds, so a formally empty shell has one too.", "Energies are from the Fermi level, and states are counted down to −17 eV. A shell may have gaps between its marks, so its centre is a mean and needn't be a level. Weight in a distant band can pull a mark far out, and the centre too.", "Densities of states are of both spins, and are converged to about 5%, except beside narrow peaks and in dips. Those at the Fermi level are averaged over about 0.1 eV, so beside a steep edge they take in its tail.", "The rest of the states lies in shells that aren't named, such as most elements' outer s, or in no orbital, as between the atoms. Most metals' empty p shells aren't projected on, so their neighbours' counts and shares take in part of that weight."], "caution": "The crystal's structure or ground state is in some doubt; see the notes after the results.", "values": {"filled_shells": {"Zr 4d": {"electrons_per_atom": 3.3, "centre_eV": -2.65, "lower_mark_eV": -7.1, "upper_mark_eV": -0.7}, "V 3d": {"electrons_per_atom": 4.0, "centre_eV": -1.93, "lower_mark_eV": -4.6, "upper_mark_eV": -0.6}, "As 4s": {"electrons_per_atom": 1.5, "centre_eV": -12.45, "lower_mark_eV": -13.0, "upper_mark_eV": -10.9}, "As 4p": {"electrons_per_atom": 3.8, "centre_eV": -4.63, "lower_mark_eV": -6.2, "upper_mark_eV": -3.0}}, "states_at_the_fermi_level_per_eV_per_atom": 0.52, "mean_states_per_eV_per_atom_in_ranges_from_the_fermi_level": {"−1.5 to 0 eV": 0.65, "−0.3 to 0 eV": 0.47, "0 to 0.3 eV": 0.49, "0 to 1.5 eV": 0.84}, "shares_at_the_fermi_level_percent": {"Zr 4d": 44, "V 3d": 44, "As 4p": 6, "As 4s": 1, "the rest": 6}, "states_at_the_fermi_level_per_eV_per_atom_of_its_element": {"Zr 4d": 0.68, "V 3d": 0.68, "As 4s": 0.008, "As 4p": 0.091}}, "structure": {"cell": {"a": 3.769, "c": 14.209}, "sites": [["Zr", "4e", 0, 0, 0.1742], ["V", "4c", 0, 0.5, 0], ["As", "4e", 0, 0, 0.3729]], "relaxed_in": "r²SCAN", "starting_structure": "a calculated one, made by putting other elements into a structure from the Materials Project or the Crystallography Open Database and relaxing it with the learned potential PET-OMat"}, "ground_state": {"method": "r²SCAN", "program": "our DFT code", "energy_above_hull_meV_per_atom": 0, "magnetic_order": "antiferromagnetic"}, "notes_on_the_results": {"notes": ["Within 1.5 eV of the Fermi level the density of states, per eV and atom and averaged over about 0.1 eV, is highest (1.45) at −1.45 eV. It stays above half of that from −2.08 to −1.07 eV, which reaches beyond those 1.5 eV. Within 1.5 eV of the Fermi level it is lowest (0.34) at −0.55 eV.", "The remaining notes are on the crystal's structure and ground state.", "Only some starts reach its moments, and DFT often gives such a metal moments that the real one lacks, so this one's may not be real."]}, "run_times": {"this_property": ["Our DFT code, r²SCAN single point with density of states (6 atoms, 10×10×10 k-mesh, 18×18×18 k-mesh for the density of states, spin-polarised): 69 s on 16 vCPUs (AMD EPYC)."]}}